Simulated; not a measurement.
{"formula": "CaCuAs", "space_group": "P6_3/mmc", "property": "self-trapping of a carrier as a small polaron", "of": {"carrier": "hole"}, "method": {"name": "r²SCAN supercell at one k-point, searched from several distortions in PBEsol, with the carrier's self-interaction avoided by taking its energy from an orbital of the distorted, neutral cell and its forces from a run with a twentieth of it", "program": "VASP 6.6.1, with our DFT code for the permittivities", "known_error": "In 34 cases in oxides and halides, of which only three were free holes, it agreed with measurement on whether a carrier traps itself."}, "notes": ["A starting distortion around a single atom was calculated for Cu and As, and for no other element."], "caution": "The crystal's structure or ground state is in some doubt; see the notes after the results.", "structure": {"cell": {"a": 4.158, "c": 7.945}, "sites": [["Ca", "2a", 0, 0, 0], ["Cu", "2c", "1/3", "2/3", 0.25], ["As", "2d", "1/3", "2/3", 0.75]], "relaxed_in": "r²SCAN", "starting_structure": "a calculated one from the Materials Project"}, "values": {"trapping_energy_eV": 0.0}, "ground_state": {"method": "r²SCAN", "program": "our DFT code", "energy_above_hull_meV_per_atom": 0, "magnetic_order": "none"}, "notes_on_the_results": {"notes": ["The supercell has 48 atoms, and its images lie 10.7 Å apart. In that cell, at one mean-value k-point, away from Γ, VASP relaxed three starting distortions with PBEsol, in which none bound the hole, and then the likeliest of them with r²SCAN. In r²SCAN, at that k-point, the undistorted cell's highest filled orbital is 55% on Cu, 39% on As and 6% on Ca, counting only what lies within spheres about the atoms.", "No self-trapped hole was found. From the likeliest starting structure it spread too far to count as localised in both functionals, even when the forces that it exerts on the atoms were artificially increased. So the trapping energy is given as 0. A large polaron, wider than the cell, isn't ruled out.", "The remaining notes are on the crystal's structure and ground state.", "In r²SCAN, a gap as narrow as this crystal's is often half the real one, or less."]}, "run_times": {"this_property": ["Our DFT code, r²SCAN single point (6 atoms, 108 k-points): 4 s on 4 vCPUs (AMD EPYC).", "Our DFT code, r²SCAN DFPT Γ-point phonons, permittivity and Born charges with their ground state (6 atoms, 256 k-points, further k-points of its own for the field's response): 41 s on 16 vCPUs (AMD EPYC)."]}}